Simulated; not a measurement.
{"formula": "Na3TaF8", "space_group": "C2/c", "property": "lattice thermal conductivity", "of": {"temperature_K": 300}, "method": {"name": "the phonons' Boltzmann equation with three-phonon, four-phonon and isotope scattering, and wave-like tunnelling between branches, on forces from r²SCAN", "program": "The DFT code, phono3py 4.13 and FourPhonon 1.3, with our own scripts for the force constants", "known_error": "In our tests near 300 K, some in PBEsol, crystals that were too anharmonic for this method or had imaginary modes came out at 0.3 to 4 times the measured value."}, "notes": ["An element's sites are numbered in the order in which the structure lists them.", "Wavevectors q are in the reciprocal axes of the conventional cell.", "The values leave out spin–orbit coupling.", "The remaining notes are on the crystal's structure and ground state.", "The gap of a halide in r²SCAN is typically 25 to 35% too narrow, by our tests."], "caution": "Some of these results are doubtful; see the notes after them.", "structure": {"cell": {"a": 11.506, "b": 5.336, "c": 11.084, "beta": 120.81}, "sites": [["Na", "4c", 0.25, 0.25, 0], ["Na", "8f", 0.1352, 0.2421, 0.6008], ["Ta", "4e", 0, 0.3164, 0.25], ["F", "8f", 0.0575, 0.4614, 0.9174], ["F", "8f", 0.062, 0.1276, 0.1387], ["F", "8f", 0.1563, 0.1102, 0.3909], ["F", "8f", 0.1676, 0.487, 0.7858]], "relaxed_in": "r²SCAN", "starting_structure": "a measured one from the Crystallography Open Database"}, "values": {"conductivity_W_per_m_K": null}, "ground_state": {"method": "r²SCAN", "program": "dft", "energy_above_hull_meV_per_atom": 0, "magnetic_order": "none"}, "notes_on_the_results": {"notes": ["The conductivity isn't settled, since at 300 K the calculated widths of its phonons are on average 10.3% of their frequencies, and we trust this perturbation theory only up to 8%. The fitted force constants give no imaginary phonon.", "The solution itself came to 0.82 W/(m K), as a mean over directions. That and the figures below may be far off, and count as no values. In our tests, crystals that were too anharmonic mostly came out at 0.4 to 0.9 times their measured conductivities, but CuI at 4 times. The force constants were fitted to the forces in 70 randomly displaced supercells, with Born charges found by perturbation theory with r²SCAN.", "By direction, the solution came to 0.82 W/(m K) along a, 0.76 along b and 0.79 along c, and its principal values are 0.76, 0.77 and 0.92. The lowest lies along b.", "The heat capacity is 2.86 MJ/(m³ K). In displacements as large as classical thermal motion's, the cubic forces are 17% of the harmonic ones. The strongest bonds set that figure, which says little of a loosely held atom. Over all the modes, most of which carry little heat, the phonons' widths are on average 10.3% of their frequencies. Four-phonon collisions make 25% of the scattering of those that carry the heat.", "Half of the heat is carried by phonons below 48 cm⁻¹, and nine tenths below 365, in a spectrum that reaches 612 and whose widest gap runs from 574 to 605. Half is carried by free paths of over 2.1 nm, in modes that hold 0.98% of the heat capacity. Half is carried by phonons that are faster than 1.9 km/s, and half by those that live longer than 1.3 ps. These medians follow whichever modes still carry the heat, so more scattering can raise them.", "By frequency, in steps of 100 cm⁻¹ from zero, the shares of the heat are 76, 5, 4, 6, 4 and 5%. By branch, counted from the lowest at each wavevector, the first 6 carry 23, 22, 8, 11, 3 and 3%, and the other 66 together 30%.", "These are the 8 modes with the largest shares of the heat on this mesh of 162 wavevectors, each with its number of equivalent wavevectors, its frequency, speed and lifetime, and their joint share: branch 2 at q = (0, 1/9, 0), ×2, 19 cm⁻¹, 2.5 km/s, 11 ps, 3.9%; branch 1 at q = (1/3, 1/9, −1/3), ×4, 25 cm⁻¹, 1.9 km/s, 6.1 ps, 3.6%; branch 2 at q = (1/3, 1/9, 0), ×4, 30 cm⁻¹, 2.3 km/s, 4.0 ps, 3.2%; branch 1 at q = (1/3, 0, −1/3), ×2, 26 cm⁻¹, 2.2 km/s, 6.0 ps, 2.9%; branch 2 at q = (0, 1/9, 1/3), ×4, 30 cm⁻¹, 2.2 km/s, 3.5 ps, 2.8%; branch 1 at q = (0, 1/9, 0), ×2, 16 cm⁻¹, 2.2 km/s, 10 ps, 2.7%; branch 4 at q = (1/3, 0, −1/3), ×2, 39 cm⁻¹, 2.9 km/s, 2.9 ps, 2.6%; branch 1 at q = (1/3, 0, 0), ×2, 24 cm⁻¹, 2.1 km/s, 5.7 ps, 2.5%. The modes nearest Γ also stand for the longer waves that the mesh misses, so their shares, and those of the lowest frequencies, depend on the mesh. The four-phonon rates are sampled at random, so the lifetime and share of a mode that is scattered mostly that way can be far off.", "It would be 17% higher without four-phonon scattering, the same with one isotope of each element, and the same by relaxation times, which treat every collision as resisting the flow. Tunnelling between modes gives 56% of it, or 0.46 W/(m K), which is left out of the shares of the heat above. Our own correction for the longest sound waves, which phono3py's mesh samples poorly, gives 7% of the conductivity. In grains of 100 nm, whose walls scatter every phonon, it is 0.79 W/(m K), or 96% as much. That includes 0.46 W/(m K) of tunnelling, which was calculated again with the walls' scattering added to the modes' widths. Of the heat in those grains, tunnelling aside, half is carried below 49 cm⁻¹ and nine tenths below 378, and the lowest three branches carry 51%. With tunnelling, the conductivity within such a grain is 0.80 W/(m K) along a, 0.73 along b and 0.78 along c. Tunnelling isn't calculated again for the mean values without four-phonon scattering and with one isotope of each element, but is held at 0.46 W/(m K).", "By the fitted force constants, the lowest optical mode at Γ is 28 cm⁻¹, with 67% of its kinetic energy on F (24% on F2 and 20% on F3) and 33% on Na (27% on Na1); and the lowest mode of the waves that double the cell, at q = (0, 0, 1/2), is 35 cm⁻¹, moving the atoms mostly along a, with 46% of its kinetic energy on Ta and 46% on F (17% on F2 and 15% on F3). Under 40 cm⁻¹ the fit can be off by tens of cm⁻¹, and can hide a weak instability. A mode can be low because its atoms are heavy, so these shares needn't show which atom is held most loosely.", "At 300 K its phonons are strongly damped. Heat then also shifts their frequencies, which is left out, and can change the value by a third or more.", "A separate calculation of its harmonic spectrum, by frozen waves, found no imaginary mode at its own wavevectors.", "The remaining notes are on the crystal's structure and ground state.", "Learned potentials relaxed some other structures of this formula and put them higher, and DFT didn't calculate them, so one may still be lower."]}, "run_times": {"this_property": ["Drawing of randomly displaced supercells: 2 s on 4 vCPUs (AMD EPYC).", "r²SCAN single point, 68 runs: from 7 s (72 atoms, 6 k-points) to 25 s (120 atoms, 6 k-points) on 16 vCPUs (AMD EPYC), summing to 15 min.", "r²SCAN single point, 6 runs: from 13 s (72 atoms, 2 k-points) to 21 s (72 atoms, 4 k-points) on 4 vCPUs (AMD EPYC), summing to 1.7 min.", "r²SCAN DFPT permittivity and Born charges with their ground state (24 atoms, 50 k-points, further k-points of its own for the field's response): 16 s on 16 vCPUs (AMD EPYC).", "phono3py and FourPhonon, phonon Boltzmann transport with three-phonon scattering and randomly sampled four-phonon processes, after a fit of force constants to given forces (24 atoms, 162 three-phonon q-points): 12 min on 16 vCPUs (AMD EPYC).", "Together these used 7.4 vCPU-hours."]}}